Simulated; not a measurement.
{"formula": "Lu", "space_group": "P6_3/mmc", "property": "sound speeds, the Debye temperature, and rough estimates of the thermal conductivity", "method": {"name": "Christoffel's equation for sound, starting from the crystal as relaxed in r²SCAN", "program": "dft", "run_in": "r²SCAN", "by_quantity": ["Debye temperature, longitudinal speed of sound, transverse speed of sound: r²SCAN, from the elastic constants"], "in_general": "The elastic constants, from strained cells in the ground state's own method, give the speeds and the Debye temperature. Cahill's model gives the conductivity of a glass, and Slack's formula a rough one for the crystal, with no scattering calculated and the anharmonicity guessed from Poisson's ratio. In our test on 51 measured crystals, with r²SCAN's elastic constants, Slack's was typically off by a factor of 2.6, either way. The ground state's own program gives the stresses. Our own scripts fit the elastic constants to them, and apply the published formulas."}, "structure": {"cell": {"a": 3.475, "c": 5.603}, "sites": [["Lu", "2c", "1/3", "2/3", 0.25]], "relaxed_in": "r²SCAN", "starting_structure": "a measured one from the Crystallography Open Database"}, "values": {"longitudinal_sound_speed_of_a_polycrystal_in_km/s": 3.13, "shear_sound_speed_of_a_polycrystal_in_km/s": 1.92, "Debye_mean_of_the_sound_speeds_in_km/s": 2.12, "highest_sound_speed_in_any_direction_in_km/s": 3.22, "lowest_sound_speed_in_any_direction_in_km/s": 1.82, "acoustic_impedance_of_a_polycrystal_in_MRayl": 31.0, "Debye_temperature_from_the_elastic_constants_in_K": 204, "least_lattice_thermal_conductivity_at_300_K_by_Cahill's_model_in_W/(m_K)": 0.4, "lattice_thermal_conductivity_at_300_K_by_Slack's_formula_in_W/(m_K)": null}, "notes_on_the_results": {"notes": ["Sound, from the elastic constants by the DFT code's r²SCAN: in a polycrystal 3.13 km/s lengthwise and 1.92 in shear, from a bulk modulus of 48.5 GPa, a shear modulus of 36.5 GPa and a density of 9.92 g/cm³. Its acoustic impedance is 31.0 MRayl.", "The three waves' speeds in km/s are 3.17, 1.91 and 1.82 along a; 3.22, 1.91 and 1.91 along c. Over all directions they range from 1.82 to 3.22.", "Debye temperature: 204 K, from a mean speed of 2.12 km/s, which is over the single crystal's directions and weights the slowest waves most.", "Cahill's model gives 0.40 W/(m K) at 300 K for the conductivity that its lattice would have as a glass, which is roughly the least that it could have.", "In r²SCAN it is a metal, whose electrons carry and scatter heat, so Slack's estimate is left out."]}, "run_times": {"this_calculation": ["r²SCAN relaxation in a fixed cell for the elastic constants, 5 runs (2 atoms, 8,640 k-points, spin-polarised): from 22 s (1 step) to 6.4 min (4 steps) on 16 vCPUs (AMD EPYC), summing to 11 min."]}}